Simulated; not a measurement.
{"formula": "Rb2VO(P2O7)", "space_group": "Pnma", "property": "orbital make-up of the electronic states", "method": {"name": "r²SCAN+U (U = 1 eV on V), with Löwdin's projections of the states", "program": "our DFT code", "known_error": "In our tests on eleven compounds of Cr to Ni, VASP's U, which acts on other orbitals than our DFT code's, gave the d states 1 to 9 points more of the valence edge, in one made the lowest empty state another band's, and moved the d states' centre up by up to 0.4 eV and the anion's p down by up to 0.6 in the five where those were compared, while another choice of orbitals often changes a share by 10 to 60% of itself."}, "notes": ["Our DFT code projects the states on free atoms' orbitals, made orthogonal by Löwdin's method, and our own script averages over energy, so counts and shares are approximate.", "A shell's centre is the mean energy of the middle 80% of its filled states, over all its element's atoms, and its marks are the means around their 10% and 90% points. Its count includes its share of the bonds, so a formally empty shell has one too.", "Energies are from the valence-band top, and states are counted down to −12 eV, or −17 for Rb 4p. A shell may have gaps between its marks, so its centre is a mean and needn't be a level. Weight in a distant band can pull a mark far out, and the centre too.", "The U lowers the filled states of the shell that it acts on and raises the empty ones, so these figures depend on its size.", "The shares of the highest filled and the lowest empty state are means over any states that are degenerate with them. Those within 0.3 eV can differ, since a flatter band nearby can outweigh that state.", "The rest of the states lies in shells that aren't named, such as most elements' outer s, or in no orbital, as between the atoms. Most metals' empty p shells aren't projected on, so their neighbours' counts and shares take in part of that weight.", "These states are calculated without spin–orbit coupling, which would split Rb 4p.", "The remaining notes are on the crystal's structure and ground state.", "r²SCAN+U can choose the wrong magnetic order, or give one to a crystal that really has none.", "A U can give moments to a compound with one d electron that really has none, as it does the metal SrVO₃, and VO₂, whose ions really pair."], "caution": "Some of these results are doubtful; see the notes after them.", "structure": {"cell": {"a": 12.465, "b": 7.206, "c": 9.547}, "sites": [["Rb", "4c", 0.1001, 0.25, 0.1322], ["Rb", "4c", 0.3958, 0.25, 0.9173], ["V", "4c", 0.2886, 0.25, 0.475], ["P", "8d", 0.1528, 0.0453, 0.7239], ["O", "4c", 0.1583, 0.25, 0.7947], ["O", "4c", 0.4087, 0.25, 0.5322], ["O", "8d", 0.0396, 0.5159, 0.7088], ["O", "8d", 0.2241, 0.5663, 0.8231], ["O", "8d", 0.2111, 0.0604, 0.5821]], "relaxed_in": "r²SCAN+U (U = 1 eV on V)", "starting_structure": "a calculated one from the Materials Project"}, "values": {"filled_shells": {"Rb 4p": {"electrons_per_atom": 6.0, "centre_eV": -9.74, "lower_mark_eV": -9.9, "upper_mark_eV": -9.6}, "V 3d": {"electrons_per_atom": 3.0, "centre_eV": -3.3, "lower_mark_eV": -6.7, "upper_mark_eV": -0.1}, "P 3p": {"electrons_per_atom": 1.1, "centre_eV": -6.38, "lower_mark_eV": -10.1, "upper_mark_eV": -3.2}, "O 2p": {"electrons_per_atom": 5.0, "centre_eV": -3.97, "lower_mark_eV": -7.6, "upper_mark_eV": -1.8}}, "shares_within_0.3_eV_of_the_valence_band_top_percent": {"V 3d": 76, "O 2p": 21, "P 3p": 1, "the rest": 2}, "shares_within_0.3_eV_of_the_conduction_band_bottom_percent": {"V 3d": 69, "O 2p": 25, "P 3p": 1, "the rest": 5}, "shares_of_the_highest_filled_state_percent": {"V 3d": 74, "O 2p": 23, "the rest": 2}, "shares_of_the_lowest_empty_state_percent": {"V 3d": 69, "O 2p": 24, "P 3p": 1, "the rest": 7}, "other_spins_edge_below_the_valence_band_top_eV": 1.49, "other_spins_edge_above_the_conduction_band_bottom_eV": 0.71, "top_and_bottom_have_opposite_spins": false}, "ground_state": {"method": "r²SCAN+U", "program": "our DFT code", "energy_above_hull_meV_per_atom": 7, "magnetic_order": "ferromagnetic", "kind_of_order_is_decided_in_this_method": false}, "notes_on_the_results": {"notes": ["What a shell has below the lowest energy that is counted, as in the 2s bands of N, O and F, is left out, so its count can be short. That limit may run through a band here, so the marks and centres of P 3p may depend on it.", "The highest energy at which Rb 4p holds most of the states is −9.61 eV, and the next band begins 0.50 eV above that.", "The remaining notes are on the crystal's structure and ground state.", "The crystal lies 7 meV per atom above another structure of this formula, a measured one (COD 1530290) in space group P2_12_12_1.", "The magnetic order is undecided, since the lowest states are too close to rank with confidence.", "The electrons with a U may settle in several states, and this is the lowest that a search found in this cell."]}, "run_times": {"this_property": ["Our DFT code, r²SCAN+U single point with density of states (52 atoms, 36 k-points, 240-point k-mesh for the density of states, spin-polarised): 9.0 min on 16 vCPUs (AMD EPYC)."]}}